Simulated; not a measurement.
{"formula": "PdSb2", "space_group": "Pa-3", "property": "surface energy and work function", "of": {"face": "(1 0 0)", "termination": "Sb, with Pd at 0.82 Å beneath it as cut"}, "method": {"name": "r²SCAN on a slab", "program": "dft", "known_error": "In our r²SCAN tests, work functions were 0.2 eV too low on average and up to 0.7 (37 faces of 16 crystals), and five elements' mean surface energies within 21% of measurement; compounds' are untested."}, "notes": ["The surface stress is rough: in our test on one face of a metal, it went from 0.8 to 1.9 N/m with the mesh and the thickness.", "The cut breaks 9.4 Pd–Sb (2.70 Å) bonds per nm², for the two new faces together.", "The slab is bare and stoichiometric. A learned potential (PET-OMat) chose its cut and starting positions, from which r²SCAN relaxed it. A reconstruction may have been missed, and no other thickness was tried.", "The values leave out spin–orbit coupling."], "values": {"surface_energy_J_per_m2": 0.61, "work_function_eV": 4.57, "tensile_surface_stress_averaged_over_directions_N_per_m": -2.0, "outer_atoms_move_out_from_slab_middle_A": {"Sb": -0.26}}, "structure": {"cell": {"a": 6.525}, "sites": [["Pd", "4a", 0, 0, 0], ["Sb", "8c", 0.3741, 0.3741, 0.3741]], "relaxed_in": "r²SCAN", "starting_structure": "a measured one from the Crystallography Open Database", "slab": {"atoms": 24, "thickness_A": 13.1, "surface_cell": {"a": 6.53, "b": 6.53, "gamma": 90.0}}}, "ground_state": {"method": "r²SCAN", "program": "dft", "energy_above_hull_meV_per_atom": 0, "magnetic_order": "none"}, "run_times": {"this_property": ["The learned potential PET-OMat, first guess at the structure, which DFT may not use (12 atoms): 8 s on 4 vCPUs (AMD EPYC).", "The learned potential PET-OMat, screening and relaxations of candidate slabs, 3 runs (at most 112 atoms): from 65 s (1 face) to 8.7 min (8 faces) on 16 vCPUs, summing to 11 min.", "r²SCAN relaxation in a fixed cell, 6 runs (cell with vacuum): from 31 s (36 atoms, 16 k-points, 6 steps) to 12 min (72 atoms, 12 k-points, 9 steps) on 16 vCPUs (AMD EPYC), summing to 18 min.", "r²SCAN single point, 9 runs: from 26 s (36 atoms, 36 k-points, cell with vacuum) to 4.3 min (72 atoms, 24 k-points, cell with vacuum) on 16 vCPUs (AMD EPYC), summing to 13 min.", "r²SCAN single point (12 atoms, 648 k-points): 62 s on 4 vCPUs (AMD EPYC).", "Together these used 11 vCPU-hours.", "These runs were for 6 cuts of its faces together."]}}